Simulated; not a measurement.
{"formula": "URhAl", "space_group": "P-62m", "property": "Bader charges", "method": {"name": "r²SCAN, with Bader's analysis of the density", "program": "our DFT code", "known_error": "In our tests on over 100 crystals, our DFT code's and VASP's mean charges of an element differed by 0.01 e in the median, and by about 0.3 e at most, in perchlorates, where our DFT code's match a calculation with all the electrons."}, "notes": ["Sites are numbered by element in the order of the structure's list, and are given only where an element's atoms differ by 0.05 e or more.", "A Bader charge is not an oxidation state: in a salt it's usually smaller, and in an alloy it also counts how the atoms share the space.", "Our own script averages the atoms' charges, and gives any maximum of the density on a bond between two like atoms of a non-metal or metalloid to those atoms.", "Electrons between the atoms, as in an electride, count as an atom's unless the density has a maximum there.", "The values leave out spin–orbit coupling.", "The remaining notes are on the crystal's structure and ground state.", "A partly filled 5f shell has several states in r²SCAN, and a calculation can end in one that is up to 0.1 eV per atom above the lowest, with another gap and another ranking of the magnetic orders. In our tests, r²SCAN's volumes for metals with moments on uranium ran from 4% too small to 7% too large.", "DFT can miss strong correlation in the 5f bands of uranium, so the real states at the Fermi level may be quite different.", "r²SCAN can give a metal moments that are too large, or that the real one lacks, and can choose the wrong order."], "caution": "The crystal's structure or ground state is in some doubt; see the notes after the results.", "values": {"mean_charges_e": {"U": 1.29, "Rh": -2.43, "Al": 1.14}, "charges_of_unlike_sites_e": {"Rh1": -3.26, "Rh2": -2.01}, "mean_basin_volumes_Å3": {"U": 20.8, "Rh": 25.5, "Al": 10.4}}, "structure": {"cell": {"a": 6.919, "c": 4.102}, "sites": [["U", "3f", 0.4237, 0, 0], ["Rh", "1a", 0, 0, 0], ["Rh", "2d", "1/3", "2/3", 0.5], ["Al", "3g", 0.7676, 0, 0.5]], "relaxed_in": "r²SCAN", "starting_structure": "a measured one from the Crystallography Open Database"}, "ground_state": {"method": "r²SCAN", "program": "our DFT code", "energy_above_hull_meV_per_atom": 85, "magnetic_order": "antiferromagnetic"}, "notes_on_the_results": {"notes": ["The remaining notes are on the crystal's structure and ground state.", "The ground state's moments on uranium are the spins alone, without the orbital moments that spin–orbit coupling brings. The real moments on uranium, and their order, may be quite different, and in many such metals they vanish.", "In its magnetic order, a distortion strains the crystal by up to 0.3% and shifts atoms by up to 0.02 Å, which is averaged out in the structure that is given."]}, "run_times": {"this_property": ["Our DFT code, r²SCAN single point with Bader charges (18 atoms, 384 k-points, spin-polarised): 3.5 min on 16 vCPUs (AMD EPYC)."]}}